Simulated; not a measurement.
{"formula": "TbCr3(BO3)4", "space_group": "R32", "property": "relaxed structure and formation energy", "method": {"name": "r²SCAN+U (U = 1 eV on Cr)", "program": "our DFT code", "known_error": "On oxides and halides with a U in our tests, it missed measured formation enthalpies by 0.03 eV per atom and volumes by 1% on average. Its competing phases and elements may have used any of our builds. Put on one zero, their energies agreed within 0.13 meV per atom in nine of ten, but about one magnetic run in fifty ended in another state."}, "notes": ["A learned potential took the relaxation's first steps, and DFT finished it. No distortion of lower symmetry was looked for, except any that an order of spins or orbitals brings, so the crystal may be unstable against one.", "The hull is built from a list of measured and predicted phases of these elements, in the same method. Most of those were relaxed by a learned potential and then loosely by DFT, which in a few left the potential's cell as it was.", "The energies of the metals with a U, and of O₂, F₂ and Cl₂, each have a shift that is fitted to measured formation enthalpies.", "A label such as B1 counts that element's sites, in the structure's order.", "Our list of phases has no other structure of this formula, so none was compared.", "Tb is calculated as trivalent, with its 4f electrons held in the core, so their moment and levels are left out. Its PAW file is pslibrary's, regenerated with an added f projector that was set by agreement with VASP.", "Holding 4f in the core leaves false steps in formation energy from one lanthanide to the next. In our tests against measurement, and relative to La₂O₃, the sesquioxides in plain r²SCAN are bound too weakly by 0.4 eV for each Pr, 0.25 for Nd and 0.1 for Sm, and too strongly by up to 0.1 for Tb to Er and 0.2 for Tm. Gd's and Lu's, with 4f in the valence, are 0.15 and 0.2 too weak on that scale. The steps are smaller in alloys. The energy above the hull mostly cancels these steps. A frozen 4f shell overstates the lanthanides' contraction. In our r²SCAN tests against measured cells, insulators' volumes were typically 2% too large with Pr or Nd and 1 to 2% too small with Dy to Tm, against 0.5% too large with Y, La or Lu. Tb's filled 4f level can really lie above the anions' bands, and narrow the gap greatly. Tb₂O₃'s measured optical gap is 3.8 eV (quoted by Gillen et al., arXiv:1208.0503), while in our test HSE06 gave 5.1 with Tb's 4f shell frozen.", "In our tests on oxides, the gap in r²SCAN with a U missed measured ones by 0.5 eV on average, and was about as often too wide as too narrow.", "r²SCAN+U can choose the wrong magnetic order, or give one to a crystal that really has none."], "structure": {"cell": {"a": 9.48, "c": 7.487}, "sites": [["Tb", "3a", 0, 0, 0], ["Cr", "9d", 0.5548, 0, 0], ["B", "3b", 0, 0, 0.5], ["B", "9e", 0.4439, 0, 0.5], ["O", "9e", 0.5894, 0, 0.5], ["O", "9e", 0.8549, 0, 0.5], ["O", "18f", 0.0284, 0.2138, 0.1818]], "relaxed_in": "r²SCAN+U (U = 1 eV on Cr)", "before_relaxation": {"source": "a calculated one from the Alexandria database", "space_group": "R32", "cell": {"a": 9.587, "c": 7.625}, "sites": [["Tb", "3a", 0, 0, 0], ["Cr", "9d", 0.5535, 0, 0], ["B", "3b", 0, 0, 0.5], ["B", "9e", 0.4451, 0, 0.5], ["O", "9e", 0.5901, 0, 0.5], ["O", "9e", 0.8557, 0, 0.5], ["O", "18f", 0.0265, 0.2121, 0.1809]]}}, "values": {"formation_energy_eV_per_atom": -2.77, "energy_above_hull_meV_per_atom": 12, "band_gap_eV": 3.21, "gap_is_direct": false, "least_direct_gap_eV": 3.28, "density_g_per_cm3": 4.7, "volume_Å3_per_atom": 9.71, "magnetic_order_without_4f_moments": "ferromagnetic", "kind_of_order_is_decided_in_this_method": true, "net_moment_without_4f_moments_μB_per_formula_unit": 9.0, "dimensions_of_bonding": 3, "is_polar": false, "nearest_neighbours_Å": {"B–O": 1.37, "Cr–O": 1.96, "Tb–O": 2.34}, "neighbours": {"Tb": "6 O at 2.34 Å [distorted TbO₆ trigonal prism; 6 more O at 3.12 Å]", "Cr": "6 O (2 at 1.96, 2 at 1.99 and 2 at 2.00 Å) [CrO₆ octahedron, angles 78 to 100°]", "B1 and B2": "3 O at 1.37 to 1.38 Å", "O1 and O2": "1 B at 1.38 Å and 2 Cr at 1.99 to 2.00 Å", "O3": "1 B at 1.37 Å, 1 Cr at 1.96 Å (B–O–Cr 131°) and 1 Tb at 2.34 Å"}, "shortest_distances_of_other_pairs_Å": {"Cr–Cr": 3.1, "Tb–Cr": 3.74}, "lowest_mixture_of_other_formulas": [{"formula": "CrBO3", "space_group": "R-3c", "share_of_atoms": 0.75, "formation_energy_eV_per_atom": -2.55, "structure_is_from": "the Materials Project"}, {"formula": "TbBO3", "space_group": "C2/c", "share_of_atoms": 0.25, "formation_energy_eV_per_atom": -3.479, "structure_is_by_analogy": true}], "energy_above_that_mixture_meV_per_atom": 12}, "notes_on_the_results": {"notes": ["Through its 6 O, Tb shares corners with 6 Cr and 6 B. Through its 6 O, Cr shares edges with 2 Cr, and corners with 2 Tb and 6 B. Through its 3 O, B1 shares corners with 6 Cr. Through its 3 O, B2 shares corners with 2 Tb and 4 Cr.", "The formation energy is relative to hcp Tb (taken without spin, though weak 5d moments would lower that metal by about 20 meV per atom in r²SCAN with 4f frozen), Cr's fitted energy, α-rhombohedral B and O₂'s fitted energy.", "Occupations of the d shells' natural orbitals, out of 1 for each spin, with U = 1 eV on Cr: Cr, majority 0.98 × 3, 0.29 × 2 and minority 0.23 × 2, 0.08, 0.07 × 2.", "The band gap is indirect, from a point near k = (0, 0, 0.86) to Γ. Both edges of the gap belong to the majority spin. The least direct gap within one spin lies at Γ. Here k is in the reciprocal axes of the conventional cell."]}, "run_times": {"relaxation_and_ground_state": ["The learned potential PET-OMat, first guess at the structure, which DFT may not use (20 atoms): 12 s on 4 vCPUs (AMD EPYC).", "Our DFT code, r²SCAN+U single point, 6 runs: from 7 s (20 atoms, 54 k-points, light settings) to 16 s (40 atoms, 3×3×3 k-mesh, spin-polarised, light settings) on 4 vCPUs (AMD EPYC), summing to 61 s.", "Our DFT code, r²SCAN+U single point, 13 runs (spin-polarised): from 8 s (40 atoms, 3×3×3 k-mesh, light settings) to 55 s (40 atoms, 128 k-points) on 16 vCPUs (AMD EPYC), summing to 3.4 min.", "Our DFT code, r²SCAN+U relaxation (20 atoms, 54 k-points, spin-polarised, 6 steps): 8 s on 16 vCPUs (AMD EPYC).", "Our DFT code, r²SCAN+U single point with band energies, 2 runs (20 atoms, 256 k-points, spin-polarised): 22 s (bands at 64 k-points) and 22 s (bands at 9 k-points) on 16 vCPUs.", "Together these used 73 vCPU-minutes."]}}